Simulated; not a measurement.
{"formula": "Cs2V3O8", "space_group": "P4bm", "property": "magnetic ordering temperature, exchange couplings and magnons", "method": {"name": "r²SCAN+U (U = 1 eV on V) fit to collinear orders' energies, with a classical Monte Carlo", "program": "The DFT code and UppASD 6.0.2", "known_error": "On oxides and fluorides with a U it was mostly too low, and came within a quarter of the measured ordering temperature for 7 of 9 in our first test but only 1 of 11 in a second, where it gave 0.1 to 2 times the measured one, and it was far too high for a ferromagnetic iodide."}, "notes": ["These values belong to the calculated collinear order, which may well not be the real one, and another order would have others.", "The couplings are from the energies of collinear orders, with the relaxed crystal held. 13 runs were made, in cells of up to 52 atoms. The k-meshes have 12 to 24 points.", "The Curie–Weiss temperature is much rougher than an ordering temperature, and can have the wrong sign where couplings compete.", "A coupling's neighbours are the number of such pairs that an atom of its first site has, on average.", "With the same couplings, quantum spins S would have mean-field and Curie–Weiss temperatures (S + 1)/S times as large as these classical ones.", "With a U the couplings and magnons may still be too strong. Classical spins order too low, which can hide that in the temperature.", "An element's sites are numbered as they come in the structure.", "The remaining notes are on the crystal's structure and ground state.", "r²SCAN+U can choose the wrong magnetic order, or give one to a crystal that really has none.", "A U can give moments to a compound with one d electron that really has none, as it does the metal SrVO₃, and VO₂, whose ions really pair."], "caution": "Some of these results are doubtful; see the notes after them.", "values": {"curie_temperature_K": 0.85, "mean_field_temperature_K": 1.6, "curie_weiss_temperature_K": 1.6, "model_keeps_the_order": true, "magnon_bandwidth_meV": 1.6, "spin_wave_stiffness_meV_Å2": 2.3, "exchange_stiffness_pJ_per_m": 0.0, "mean_spins_with_what_they_induce_μB": {"V1": 1.0}, "chief_couplings": [{"pair": "V1–V1", "distance_Å": 6.09, "neighbours": 2, "J_meV": 0.0}, {"pair": "V1–V1", "distance_Å": 6.31, "neighbours": 4, "J_meV": 0.1}, {"pair": "V1–V1", "distance_Å": 8.77, "neighbours": 8, "J_meV": 0.0}]}, "structure": {"cell": {"a": 8.92, "c": 6.088}, "sites": [["Cs", "4c", 0.171, 0.671, 0], ["V", "2a", 0, 0, 0.4744], ["V", "4c", 0.3667, 0.8667, 0.4772], ["O", "2a", 0, 0, 0.7376], ["O", "2b", 0.5, 0, 0.3704], ["O", "4c", 0.3709, 0.8709, 0.745], ["O", "8d", 0.0839, 0.1933, 0.3786]], "relaxed_in": "r²SCAN+U (U = 1 eV on V)", "starting_structure": "a measured one from the Crystallography Open Database"}, "ground_state": {"method": "r²SCAN+U", "program": "dft", "energy_above_hull_meV_per_atom": 0, "magnetic_order": "ferromagnetic", "kind_of_order_is_decided_in_this_method": false}, "notes_on_the_results": {"notes": ["They are fitted to E = −Σ J e·e over pairs of unit vectors, so a positive J favours parallel spins. There are 4 couplings, out to 8.9 Å, which take in those of longer bonds. Of the couplings, 1 is too small to tell from none, and taken as none. The fit misses the energies by 0.00 meV per spin, where those energies span 0.41 meV per spin.", "All of one atom's couplings add up to: V1 +0.41 meV.", "In the model this order is stable against every small turn, so no spiral, canting or other order lies lower.", "In one direction its order has next to no stiffness, since its layers or chains are hardly coupled or since couplings cancel, and a lone layer or chain of such spins never quite orders. So the Monte Carlo's figure is only an estimate: the temperature at which the order spreads across the finite sample that was simulated, or across one of its layers. Whether and where the real crystal orders would depend on its anisotropy and on quantum fluctuations, which are left out.", "The magnons are from linear spin-wave theory without anisotropy. Their stiffness is the geometric mean of three principal values that run from 0.19 to 8.2 meV Å².", "The remaining notes are on the crystal's structure and ground state.", "The magnetic order is undecided, since the lowest states are too close to rank with confidence."]}, "run_times": {"this_property": ["r²SCAN+U single point, 2 runs (26 atoms, 24 k-points, spin-polarised): 39 to 49 s each on 4 vCPUs (AMD EPYC).", "r²SCAN+U single point, 11 runs (52 atoms, spin-polarised): from 24 s (12 k-points) to 51 s (16 k-points) on 16 vCPUs (AMD EPYC), summing to 6.6 min.", "UppASD, classical Heisenberg Monte Carlo temperature scan with the model's ground state and spin waves (2 spins and 14 couplings per cell, supercells of some thousands of spins): 25 s on 16 vCPUs (AMD EPYC).", "Together these used 2.0 vCPU-hours."]}}